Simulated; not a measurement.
{"formula": "CaTiW(PO4)3", "space_group": "Cc", "property": "band gap and magnetic moments under pressure", "method": {"name": "r²SCAN+U (U = 1.4 eV on Ti and 3 eV on W), from cells of slightly less and more volume with the shape and atoms relaxed, at 0 K", "program": "dft", "known_error": "In our tests of r²SCAN on nine mostly stiff crystals without moments, the gap's dE/d ln V was on average 1.0 eV from the measured one and its dE/dP 7 meV per GPa, though a soft crystal's error per GPa can be many times that, and those tests say nothing of a magnet's slopes."}, "notes": ["The slopes leave out spin–orbit coupling, which can change them.", "The remaining notes are on the crystal's structure and ground state.", "The gap in r²SCAN+U may be too narrow, but a U on Mo or W can also open a gap in a crystal that is really a metal.", "The magnetic orders were compared without spin–orbit coupling, which is strong on W, and can change which is lowest.", "r²SCAN+U can choose the wrong magnetic order, or give one to a crystal that really has none.", "A U can give moments to a compound with one d electron that really has none, as it does the metal SrVO₃, and VO₂, whose ions really pair.", "With a U, an order of the d orbitals can distort a crystal far more than it really does."], "caution": "The crystal's structure or ground state is in some doubt; see the notes after the results.", "values": {"gap_slope_with_pressure_meV_per_GPa": -12.6, "gap_slope_with_log_volume_eV": 1.71, "least_direct_gap_slope_with_log_volume_eV": 1.12, "log_moment_slope_with_log_volume": 0.12, "hydrostatic_bulk_modulus_GPa": 135}, "structure": {"cell": {"a": 15.053, "b": 8.765, "c": 8.854, "beta": 124.63}, "sites": [["Ca", "4a", 0, 0.2485, 0], ["Ti", "4a", 0.1433, 0.2498, 0.4282], ["W", "4a", 0.3526, 0.2509, 0.0554], ["P", "4a", 0.1001, 0.3974, 0.7359], ["P", "4a", 0.2472, 0.0411, 0.2368], ["P", "4a", 0.3925, 0.3969, 0.7395], ["O", "4a", 0.0095, 0.3211, 0.7445], ["O", "4a", 0.09, 0.3532, 0.5621], ["O", "4a", 0.0896, 0.4291, 0.2385], ["O", "4a", 0.1665, 0.1447, 0.2403], ["O", "4a", 0.1863, 0.0536, 0.5635], ["O", "4a", 0.2057, 0.3424, 0.9113], ["O", "4a", 0.288, 0.3462, 0.5667], ["O", "4a", 0.3168, 0.0521, 0.9122], ["O", "4a", 0.3305, 0.1484, 0.2365], ["O", "4a", 0.4011, 0.3578, 0.9175], ["O", "4a", 0.4043, 0.4272, 0.2475], ["O", "4a", 0.4857, 0.3254, 0.7409]], "relaxed_in": "r²SCAN+U (U = 1.4 eV on Ti and 3 eV on W)", "starting_structure": "a calculated one from the Alexandria database"}, "ground_state": {"method": "r²SCAN+U", "program": "dft", "energy_above_hull_meV_per_atom": 14, "band_gap_eV": 1.03, "band_gap_with_spin_orbit_eV": 1.05, "magnetic_order": "ferrimagnetic", "kind_of_order_is_decided_in_this_method": false}, "notes_on_the_results": {"notes": ["With 2% less and more volume (steps of 0.02 in ln V), and the shape and atoms relaxed, in the same magnetic order, the pressure changes by +2.82 and −2.58 GPa, which is a bulk modulus of 135 GPa. Each 1% of volume changes a by 0.30%, b by 0.27% and c by 0.38%, and the angles too.", "The r²SCAN+U gap changes by −34 meV when squeezed and by +34 meV when stretched, so dE/d ln V is 1.71 eV and dE/dP is −12.6 meV per GPa.", "The least direct gap changes by −23 meV when squeezed and by +21 meV when stretched, so its dE/d ln V is 1.12 eV and its dE/dP is −8.3 meV per GPa.", "The integral of the spin density's size, which is 0.17 μB per atom, changes by −0.24% when squeezed and by +0.25% when stretched, so d ln m/d ln V is 0.12. The net moment doesn't change.", "The remaining notes are on the crystal's structure and ground state.", "The crystal's relaxation began in space group R3c with 36 atoms in the primitive cell, and didn't keep that symmetry.", "The lowest calculated mixture of competing phases rests on the fitted energy of W, with which that metal's compounds are usually off by 0.1 eV for each of its atoms, and seldom by over 0.3. Alloys and other metal-rich compounds of W are left out in r²SCAN+U, and one of them might lower the mixture.", "The magnetic order is undecided, since the lowest states are too close to rank with confidence.", "The gap depends on the order: in r²SCAN+U and on the same k-points, another state, with opposed spins and no net moment, has a gap that is 0.08 eV wider."]}, "run_times": {"this_property": ["r²SCAN+U relaxation in a fixed cell, 7 runs (36 atoms, 96 k-points, spin-polarised): from 2.8 min (4 steps) to 11 min (7 steps) on 16 vCPUs (AMD EPYC), summing to 38 min.", "r²SCAN+U single point with band energies, 3 runs (36 atoms, 96 k-points, spin-polarised): from 80 s to 82 s (both of those: bands at 35 k-points) on 16 vCPUs (AMD EPYC), summing to 4.0 min.", "Together these used 11 vCPU-hours."]}}